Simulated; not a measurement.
{"formula": "MgSe2", "space_group": "Pnnm", "property": "elastic stiffness", "method": {"name": "r²SCAN, from the stresses under strains of about 1% with the atoms relaxed, at 0 K", "program": "dft", "known_error": "In our tests of r²SCAN on semiconductors and insulators without moments, the bulk modulus was typically 6% from the measured one (167 crystals), and the shear modulus 4%, mostly too high (57)."}, "notes": ["The constants are the independent ones, in Voigt's notation, with x along a and y in the plane of a and b.", "The first three moduli are a polycrystal's, as Hill's means of Reuss's and Voigt's bounds, and they give the sound speeds and the Debye temperature. The hydrostatic bulk modulus is a single crystal's, in the limit of zero pressure. The minimum conductivity is Cahill's estimate of what vibrations alone would carry in the same solid fully disordered, at high temperature, and isn't the crystal's.", "An elastically stable crystal can still have unstable vibrations.", "The remaining notes are on the crystal's structure and ground state.", "The gap in r²SCAN is typically 20 to 30% too narrow, by our tests."], "caution": "The crystal's structure or ground state is in some doubt; see the notes after the results.", "structure": {"cell": {"a": 5.25, "b": 6.49, "c": 4.089}, "sites": [["Mg", "2a", 0, 0, 0], ["Se", "4g", 0.1816, 0.3906, 0]], "relaxed_in": "r²SCAN", "starting_structure": "a calculated one from the Alexandria database"}, "values": {"bulk_modulus_GPa": 53.4, "shear_modulus_GPa": 27.6, "young_modulus_GPa": 70.7, "poisson_ratio": 0.28, "elastically_stable": true, "elastic_constants_GPa": {"C11": 120, "C12": 33.7, "C13": 27.1, "C22": 101, "C23": 33.7, "C33": 78.6, "C44": 17.5, "C55": 19.0, "C66": 43.1}, "density_g_per_cm3": 4.34, "hydrostatic_bulk_modulus_GPa": 52.7, "bulk_modulus_bounds_GPa": [52.7, 54.2], "shear_modulus_bounds_GPa": [25.7, 29.5], "universal_anisotropy_index": 0.77, "bulk_over_shear_modulus": 1.93, "young_moduli_along_x_y_z_GPa": [104, 81.7, 65.0], "linear_compressibilities_along_x_y_z_per_TPa": [4.87, 5.38, 8.74], "longitudinal_sound_speed_km_per_s": 4.56, "transverse_sound_speed_km_per_s": 2.52, "mean_sound_speed_km_per_s": 2.81, "debye_temperature_K": 293, "minimum_lattice_thermal_conductivity_W_per_m_K": 0.66}, "ground_state": {"method": "r²SCAN", "program": "dft", "energy_above_hull_meV_per_atom": 40, "magnetic_order": "none"}, "notes_on_the_results": {"notes": ["The remaining notes are on the crystal's structure and ground state.", "The crystal lies 40 meV per atom above another structure of this formula, one from the Materials Project in space group Pa-3."]}, "run_times": {"this_property": ["r²SCAN relaxation in a fixed cell for the elastic constants, 7 runs (6 atoms, 120 k-points): from 7 s (1 step) to 18 s (4 steps) on 4 vCPUs (AMD EPYC), summing to 1.7 min."]}}